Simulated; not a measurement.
{"formula": "Mg3(BO3)(OH)3", "space_group": "P6_3/m", "property": "lattice thermal conductivity", "of": {"temperature_K": 600}, "method": {"name": "the phonons' Boltzmann equation with three-phonon, four-phonon and isotope scattering, and wave-like tunnelling between branches, on forces from r²SCAN", "program": "The DFT code, phono3py 4.13 and FourPhonon 1.3, with our own scripts for the force constants", "known_error": "In our tests near 300 K, some in PBEsol, crystals that were too anharmonic for this method or had imaginary modes came out at 0.3 to 4 times the measured value."}, "notes": ["The crystal is taken as perfectly ordered, and any mixing of its elements on one kind of site, as in a solid solution, would usually lower the conductivity, and greatly if their masses differ widely.", "An element's sites are numbered in the order in which the structure lists them.", "Wavevectors q are in the reciprocal axes of the conventional cell.", "The remaining notes are on the crystal's structure and ground state.", "The gap in r²SCAN is typically 20 to 30% too narrow, by our tests."], "caution": "Some of these results are doubtful; see the notes after them.", "structure": {"cell": {"a": 9.013, "c": 3.15}, "sites": [["Mg", "6h", 0.3767, 0.0336, 0.25], ["H", "6h", 0.1712, 0.1667, 0.25], ["B", "2c", "1/3", "2/3", 0.25], ["O", "6h", 0.1572, 0.6013, 0.25], ["O", "6h", 0.292, 0.2064, 0.25]], "relaxed_in": "r²SCAN", "starting_structure": "a calculated one from the Materials Project"}, "values": {"conductivity_W_per_m_K": null}, "ground_state": {"method": "r²SCAN", "program": "dft", "energy_above_hull_meV_per_atom": 11, "magnetic_order": "none"}, "notes_on_the_results": {"notes": ["The conductivity isn't settled, since the calculation gives its phonons a mean width of 49.6% of their frequencies, counting none as over 100%, which is too wide for the method, whose limit is 8%. That width may be the method's error, since the crystal has stiff bonds, with phonons up to 3801 cm⁻¹, and where such bonds swing, as in a molecular ion, this method can overstate four-phonon scattering. Without four-phonon scattering, whose calculated rates are unsure once they are so high, the mean width would be 3.5%. The fitted force constants give no imaginary phonon.", "The solution itself came to 2.30 W/(m K), as a mean over directions. That and the figures below may be far off, and count as no values. In our tests, crystals that were too anharmonic mostly came out at 0.4 to 0.9 times their measured conductivities, but CuI at 4 times. The force constants were fitted to the forces in 54 randomly displaced supercells, with Born charges found by perturbation theory with r²SCAN.", "By direction, the solution came to 2.51 W/(m K) in the plane of a and b, and 1.87 along c.", "The heat capacity is 3.93 MJ/(m³ K). In displacements as large as classical thermal motion's, the cubic forces are 23% of the harmonic ones. The strongest bonds set that figure, which says little of a loosely held atom. Over all the modes, most of which carry little heat, the phonons' widths are on average 49.6% of their frequencies, and would be 3.5% without four-phonon scattering. Four-phonon collisions make 56% of the scattering of those that carry the heat.", "Half of the heat is carried by phonons below 93 cm⁻¹, and nine tenths below 259, in a spectrum that reaches 3801 and whose widest gap runs from 1335 to 3792. Half is carried by free paths of over 3.9 nm, in modes that hold 0.36% of the heat capacity. Half is carried by phonons that are faster than 4.7 km/s, and half by those that live longer than 0.82 ps. These medians follow whichever modes still carry the heat, so more scattering can raise them.", "By frequency, in steps of 100 cm⁻¹ from zero, the shares of the heat are 53, 33, 6, 2, 1 and 0%, with 5% above 600. By branch, counted from the lowest at each wavevector, the first 6 carry 11, 26, 33, 5, 3 and 6%, and the other 72 together 15%.", "These are the 8 modes with the largest shares of the heat on this mesh of 275 wavevectors, each with its number of equivalent wavevectors, its frequency, speed and lifetime, and their joint share: branch 3 at q = (1/5, 0, 0), ×6, 79 cm⁻¹, 9.0 km/s, 2.7 ps, 16.3%; branch 2 at q = (1/5, 0, 0), ×6, 45 cm⁻¹, 4.7 km/s, 4.7 ps, 7.8%; branch 2 at q = (1/5, 0, 1/11), ×12, 68 cm⁻¹, 5.1 km/s, 1.8 ps, 6.8%; branch 3 at q = (1/5, 0, 1/11), ×12, 102 cm⁻¹, 7.4 km/s, 0.83 ps, 6.6%; branch 3 at q = (0, 0, 1/11), ×2, 78 cm⁻¹, 8.0 km/s, 2.8 ps, 5.8%; branch 2 at q = (1/5, 1/5, 0), ×6, 80 cm⁻¹, 5.1 km/s, 1.7 ps, 2.8%; branch 2 at q = (2/5, 0, 1/11), ×12, 94 cm⁻¹, 5.0 km/s, 0.87 ps, 2.3%; branch 1 at q = (1/5, 0, 1/11), ×12, 60 cm⁻¹, 4.5 km/s, 0.72 ps, 2.1%. The modes nearest Γ also stand for the longer waves that the mesh misses, so their shares, and those of the lowest frequencies, depend on the mesh. The four-phonon rates are sampled at random, so the lifetime and share of a mode that is scattered mostly that way can be far off.", "It would be 114% higher without four-phonon scattering, 2% higher with one isotope of each element, and the same by relaxation times. The rise without four-phonon scattering is more than those collisions' share suggests, partly since it rests on modes with little other scattering, which are sampled coarsely. Tunnelling between modes gives 61% of it, or 1.4 W/(m K), which is left out of the shares of the heat above. Our own correction for the longest sound waves, which phono3py's mesh samples poorly, gives 7% of the conductivity. In grains of 100 nm, whose walls scatter every phonon, it is 2.21 W/(m K), or 96% as much. That includes 1.4 W/(m K) of tunnelling, which was calculated again with the walls' scattering added to the modes' widths. Of the heat in those grains, tunnelling aside, half is carried below 101 cm⁻¹ and nine tenths below 271, and the lowest three branches carry 67%. With tunnelling, the conductivity within such a grain is 2.41 W/(m K) along a, 2.41 along b and 1.80 along c. Tunnelling isn't calculated again for the mean values without four-phonon scattering and with one isotope of each element, but is held at 1.4 W/(m K).", "By the fitted force constants, the lowest optical mode at Γ is 144 cm⁻¹, moving the atoms mostly along c, with 52% of its kinetic energy on O (39% on O1 and 13% on O2) and 47% on Mg; and the lowest mode of the waves that double the cell, at M, is 77 cm⁻¹, moving the atoms mostly perpendicular to c, with 54% of its kinetic energy on O (28% on O2 and 26% on O1) and 39% on Mg. A mode can be low because its atoms are heavy, so these shares needn't show which atom is held most loosely.", "At 600 K its phonons are strongly damped. Heat then also shifts their frequencies, which is left out, and can change the value by a third or more. The widths and the four-phonon share may be too high, and the conductivity too low, since the crystal has stiff bonds, with phonons up to 3801 cm⁻¹, and where such bonds swing, as in a molecular ion, this method can overstate four-phonon scattering. Hydrogen's zero-point motion is large, and its effect on the force constants is left out. In our test, r²SCAN gave LiH 1.5 times its measured conductivity, and NaH 3 times a pressed pellet's.", "A separate calculation of its harmonic spectrum, by frozen waves, found no imaginary mode at its own wavevectors."]}, "run_times": {"this_property": ["Drawing of randomly displaced supercells: 2 s on 4 vCPUs (AMD EPYC).", "r²SCAN single point, 58 runs: from 7 s (104 atoms, 4 k-points) to 33 s (130 atoms, 2×2×2 k-mesh) on 16 vCPUs, summing to 11 min.", "r²SCAN DFPT permittivity and Born charges with their ground state (26 atoms, 63 k-points, further k-points of its own for the field's response): 13 s on 16 vCPUs (AMD EPYC).", "phono3py and FourPhonon, phonon Boltzmann transport with three-phonon scattering and randomly sampled four-phonon processes, after a fit of force constants to given forces (26 atoms, 275 three-phonon q-points): 7.6 min on 16 vCPUs (AMD EPYC).", "Together these used 4.9 vCPU-hours."]}}